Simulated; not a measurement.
{"material": "amorphous SiO₂/largely crystalline HfO₂ with an oxide layer of 50% Be and 50% Nb", "family": "dipole layers between amorphous silica and largely crystalline hafnia", "design": {"dopant": "Nb", "codopant": "Be", "share": 50}, "added_cations_1e14_per_cm2": {"Be": 3.63, "Nb": 3.63}, "method": "Learned potentials made this structure. NEP89 quenched the two films, and PET-MAD relaxed them, and then, with every mass set to 25 u, melted the middle of the stack at 5000 K, held it at 3200 K for 4.5 ps, cooled it to 1400 K in 9 ps and then to 100 K, and relaxed it. r²SCAN at 500 eV (PAW, Γ point, dipole correction) then relaxed it for up to 12 steps, towards 0.12 eV/Å. Atoms tagged 0 stayed where the potentials put them, and those tagged 2 moved as one body. The undoped stacks' and crystalline oxides' values were calculated beforehand in the DFT code, with the same PAW files. A threshold shift is the vacuum step of a blank, which is the same stack with a layer of HfO₂, less this stack's.", "check_against_measurements": "This method missed its check: for six elements, differences between mean shifts were 0.32 V off, where 0.25 was allowed and predicting no change gives 0.44. That supports a large change's direction, and not its size. The other quantities are unchecked. No measured shift was compared for Be. No measured shift was compared for Nb.", "limits": "There is no silicon channel, gate metal or fixed charge, and the layer was put at the interface by hand. The potentials have no explicit long-range electrostatics. PET-MAD's energies favour large dipoles more than r²SCAN's do, so it probably exaggerates differences between layers. The slab's free faces can set its gap. The melt's height is fixed by an assumed volume for each oxide, which the added thickness mostly repeats.", "note": "This is one small glass. Its step scatters from glass to glass by 0.6 to 1.2 V, depending on the layer, so only the mean of many is a prediction. A state's shares are as the DFT code divides it among the atoms, and another division would give other shares.", "zero_of_the_shifts": "The blank only adds HfO₂ to HfO₂, which should shift nothing, yet its vacuum step lies 0.26 ± 0.05 V from that of the stack with no layer, for an unknown cause. So the zero of these shifts is unsure by about that much, and those from the blank were mostly more negative than the measured ones. This layer's mean shift is negative from the blank and positive from the stack with no layer, so the calculation doesn't show which way it moves a threshold.", "threshold_shift_of_all_cells_V": {"mean": -0.103, "standard_error": 0.074, "cells": 126, "mean_from_the_stack_with_no_layer": 0.166}, "r2SCAN": {"vacuum_step_hafnia_less_silica_eV": -0.957, "slab_gap_eV": 3.476, "highest_filled_state_shares": {"Si": 0.0, "O": 0.95, "Hf": 0.05, "Nb": 0.0, "Be": 0.0}, "lowest_empty_state_shares": {"Si": 0.0, "O": 0.33, "Hf": 0.06, "Nb": 0.61, "Be": 0.0}, "threshold_shift_V": -0.822, "largest_force_left_eV_per_angstrom": 0.071, "dopants": {"Be": {"effective_coordination_number": 3.38, "oxygen_bond_angstrom": 1.565, "share_of_its_oxygens_on_Si": 0.45, "share_of_its_oxygens_on_Hf": 0.36}, "Nb": {"effective_coordination_number": 4.32, "oxygen_bond_angstrom": 1.897, "share_of_its_oxygens_on_Si": 0.0, "share_of_its_oxygens_on_Hf": 0.78}}, "Si_O_Si_bridges": 44, "oxygens_on_one_Si": 8, "O_O_bonds": 0}, "structure_from_the_learned_potentials": {"cell_angstrom": [10.5, 10.5, 29.0], "elements": "Si O O Si O O O O O O O O O O Si O O O O Si O Si O Si O O O Si O O Si O Si Si O O O O O Si O O Si Si Si Si Si O O O O O O Si Si O O O Si Si Si Si O O O O O O Si Si O O O O O Hf O O Hf Hf O O O Hf Hf O Hf O Hf O O Hf O O O O O O O O O O Hf Hf O Hf O Hf Hf Hf O O Hf O O O O O O O O Hf O O O O O O Hf O O Hf O Hf Hf O Hf O Hf Hf Hf O O O Nb Be Nb O O Nb Be O O O O O O O Be Nb O O Be O O O", "tags": "0110000011001011011111110101001001100110111010111110011011000011000001101222211212122212221112222212212111211111211122111211212112221111222121221111111111111111111111", "positions_angstrom": [[5.218, 5.362, 8.148], [2.916, 5.177, 11.21], [9.407, 3.346, 9.28], [4.324, 3.213, 6.259], [1.137, 1.319, 6.075], [6.629, 0.207, 6.278], [0.399, 10.289, 8.229], [4.559, 6.758, 7.589], [0.805, 5.319, 9.626], [1.667, 9.935, 12.059], [2.836, 3.386, 5.618], [2.194, 7.564, 6.805], [0.758, 8.394, 10.218], [7.838, 1.337, 8.395], [2.288, 2.483, 9.466], [0.259, 4.926, 12.162], [4.456, 1.588, 6.388], [8.844, 9.152, 9.736], [7.699, 7.647, 11.789], [8.296, 1.052, 12.358], [5.153, 5.362, 9.756], [4.723, 9.577, 9.55], [2.351, 0.93, 9.938], [6.75, 3.326, 11.795], [0.028, 6.51, 5.657], [8.531, 10.488, 17.753], [10.154, 7.907, 7.81], [1.4, 4.639, 10.986], [5.563, 3.87, 5.383], [4.366, 4.037, 7.682], [2.719, 2.264, 13.822], [4.326, 9.26, 6.437], [7.028, 4.199, 6.085], [9.772, 4.932, 9.241], [3.866, 2.512, 14.936], [3.38, 8.829, 8.801], [7.637, 2.713, 6.293], [6.185, 8.913, 9.994], [5.269, 3.968, 11.943], [1.472, 2.885, 6.354], [2.598, 7.422, 16.4], [8.952, 5.682, 10.456], [7.618, 8.912, 10.776], [0.607, 7.782, 6.487], [4.262, 4.386, 10.72], [0.201, 0.11, 6.608], [10.278, 2.109, 14.668], [7.982, 4.233, 12.322], [9.39, 1.309, 13.542], [6.946, 1.927, 12.612], [4.173, 10.03, 10.994], [1.792, 2.91, 7.945], [9.182, 0.542, 6.296], [9.115, 5.355, 12.06], [8.288, 2.257, 9.641], [9.522, 5.233, 7.706], [6.957, 3.007, 10.209], [3.751, 3.076, 9.912], [10.381, 8.952, 9.042], [7.81, 1.194, 6.793], [5.103, 0.162, 6.83], [3.623, 8.076, 7.376], [1.3, 3.079, 10.601], [8.913, 1.429, 10.902], [5.194, 0.178, 8.437], [0.514, 9.245, 5.773], [6.644, 5.122, 7.38], [0.252, 3.848, 5.881], [9.777, 5.136, 6.119], [2.84, 0.349, 11.394], [2.013, 3.522, 13.2], [8.309, 4.967, 5.397], [2.186, 9.207, 14.556], [5.432, 8.493, 21.792], [5.433, 5.774, 21.608], [1.935, 7.029, 23.189], [1.934, 5.775, 21.608], [1.654, 4.461, 17.562], [0.27, 2.827, 17.713], [5.43, 1.773, 23.181], [7.413, 9.775, 20.02], [3.68, 0.48, 23.546], [3.789, 9.918, 19.948], [7.181, 9.611, 22.078], [0.182, 4.366, 22.095], [1.929, 3.248, 21.799], [5.467, 3.049, 16.043], [7.179, 2.92, 23.615], [8.929, 1.773, 23.184], [8.932, 3.252, 21.802], [9.305, 4.242, 17.545], [1.912, 5.325, 19.49], [0.106, 9.769, 19.889], [7.181, 8.175, 23.611], [1.925, 0.525, 21.594], [8.936, 5.779, 21.614], [8.929, 0.526, 21.595], [1.934, 8.495, 21.791], [7.293, 5.724, 17.516], [0.18, 2.92, 23.617], [5.43, 0.522, 21.594], [6.432, 1.26, 15.886], [3.682, 4.363, 22.088], [1.941, 0.648, 19.466], [0.109, 4.551, 19.895], [5.46, 5.037, 18.709], [3.683, 8.177, 23.61], [0.141, 8.466, 18.333], [8.497, 8.123, 13.566], [1.817, 10.366, 16.255], [1.451, 6.983, 18.69], [3.783, 4.739, 19.844], [5.433, 7.027, 23.19], [0.175, 9.364, 16.574], [2.145, 9.54, 18.198], [1.844, 1.52, 17.511], [7.179, 0.479, 23.55], [3.685, 5.732, 23.562], [3.262, 1.346, 12.594], [6.183, 8.596, 16.955], [10.202, 3.738, 14.572], [3.683, 9.612, 22.074], [7.07, 4.724, 19.927], [9.137, 7.335, 18.942], [7.183, 5.732, 23.568], [5.543, 0.138, 18.146], [8.933, 8.498, 21.8], [10.439, 1.738, 19.32], [8.775, 5.463, 19.183], [5.432, 3.247, 21.796], [0.19, 5.732, 23.571], [1.929, 1.773, 23.182], [9.934, 1.789, 16.206], [5.242, 1.398, 19.608], [4.282, 9.015, 18.142], [1.373, 1.466, 14.586], [0.184, 9.613, 22.076], [0.177, 0.478, 23.551], [8.935, 7.03, 23.196], [8.501, 5.162, 15.834], [7.182, 4.366, 22.093], [7.939, 9.502, 14.986], [3.68, 2.921, 23.611], [0.187, 8.176, 23.61], [8.587, 0.619, 19.599], [0.592, 8.928, 11.571], [7.147, 10.206, 16.515], [1.592, 5.584, 14.564], [5.412, 3.043, 18.104], [5.77, 6.825, 16.184], [3.349, 8.419, 15.324], [7.387, 6.832, 15.136], [9.099, 6.19, 13.45], [10.357, 8.702, 12.972], [10.158, 6.515, 16.328], [7.336, 1.924, 19.672], [3.764, 9.681, 16.314], [4.837, 7.0, 18.213], [0.91, 4.458, 13.714], [1.45, 6.032, 16.282], [7.858, 9.979, 12.131], [7.117, 3.876, 15.329], [1.239, 9.335, 13.456], [4.653, 7.528, 14.957], [4.951, 5.064, 16.551], [3.382, 1.985, 19.729]]}, "structure_after_r2SCAN": {"cell_angstrom": [10.5, 10.5, 29.0], "elements": "Si O O Si O O O O O O O O O O Si O O O O Si O Si O Si O O O Si O O Si O Si Si O O O O O Si O O Si Si Si Si Si O O O O O O Si Si O O O Si Si Si Si O O O O O O Si Si O O O O O Hf O O Hf Hf O O O Hf Hf O Hf O Hf O O Hf O O O O O O O O O O Hf Hf O Hf O Hf Hf Hf O O Hf O O O O O O O O Hf O O O O O O Hf O O Hf O Hf Hf O Hf O Hf Hf Hf O O O Nb Be Nb O O Nb Be O O O O O O O Be Nb O O Be O O O", "tags": "0110000011001011011111110101001001100110111010111110011011000011000001101222211212122212221112222212212111211111211122111211212112221111222121221111111111111111111111", "positions_angstrom": [[5.218, 5.362, 8.148], [2.891, 5.237, 11.161], [9.369, 3.372, 9.295], [4.324, 3.213, 6.259], [1.137, 1.319, 6.075], [6.629, 0.207, 6.278], [0.399, 10.289, 8.229], [4.559, 6.758, 7.589], [0.802, 5.293, 9.611], [1.536, 10.047, 11.917], [2.836, 3.386, 5.618], [2.194, 7.564, 6.805], [0.745, 8.328, 10.192], [7.838, 1.337, 8.395], [2.285, 2.514, 9.452], [0.174, 4.999, 12.08], [4.456, 1.588, 6.388], [8.844, 9.17, 9.722], [7.698, 7.642, 11.734], [8.211, 1.067, 12.31], [5.158, 5.386, 9.752], [4.702, 9.586, 9.548], [2.374, 0.95, 9.836], [6.697, 3.355, 11.751], [0.028, 6.51, 5.657], [8.44, 10.52, 17.485], [10.154, 7.907, 7.81], [1.385, 4.632, 10.997], [5.563, 3.87, 5.383], [4.366, 4.037, 7.682], [2.614, 2.396, 13.667], [4.326, 9.26, 6.437], [7.028, 4.199, 6.085], [9.766, 4.946, 9.236], [3.748, 2.644, 14.785], [3.38, 8.829, 8.801], [7.637, 2.713, 6.293], [6.155, 8.912, 9.981], [5.229, 4.011, 11.938], [1.472, 2.885, 6.354], [2.572, 7.609, 16.175], [8.909, 5.753, 10.379], [7.598, 8.914, 10.733], [0.607, 7.782, 6.487], [4.235, 4.438, 10.711], [0.201, 0.11, 6.608], [10.162, 2.218, 14.555], [7.948, 4.262, 12.227], [9.306, 1.348, 13.472], [6.868, 1.949, 12.56], [4.134, 10.055, 10.985], [1.792, 2.91, 7.945], [9.182, 0.542, 6.296], [9.039, 5.43, 11.982], [8.243, 2.287, 9.624], [9.522, 5.233, 7.706], [6.89, 3.019, 10.165], [3.733, 3.122, 9.912], [10.381, 8.952, 9.042], [7.81, 1.194, 6.793], [5.103, 0.162, 6.83], [3.623, 8.076, 7.376], [1.278, 3.071, 10.588], [8.847, 1.441, 10.872], [5.194, 0.178, 8.437], [0.514, 9.245, 5.773], [6.644, 5.122, 7.38], [0.252, 3.848, 5.881], [9.777, 5.136, 6.119], [2.788, 0.392, 11.316], [1.931, 3.671, 13.04], [8.309, 4.967, 5.397], [2.197, 9.377, 14.325], [5.298, 8.612, 21.502], [5.299, 5.892, 21.318], [1.801, 7.147, 22.899], [1.8, 5.893, 21.318], [1.562, 4.656, 17.312], [0.181, 3.017, 17.546], [5.296, 1.892, 22.891], [7.266, 9.911, 19.739], [3.546, 0.598, 23.256], [3.639, 9.984, 19.684], [7.047, 9.729, 21.788], [0.048, 4.484, 21.805], [1.795, 3.367, 21.509], [5.36, 3.241, 15.846], [7.044, 3.039, 23.325], [8.795, 1.892, 22.894], [8.797, 3.37, 21.512], [9.22, 4.419, 17.241], [1.77, 5.521, 19.227], [-0.035, 9.884, 19.584], [7.047, 8.293, 23.321], [1.791, 0.643, 21.304], [8.802, 5.898, 21.324], [8.794, 0.645, 21.305], [1.8, 8.614, 21.501], [7.19, 5.878, 17.264], [0.045, 3.038, 23.327], [5.296, 0.641, 21.304], [6.388, 1.503, 15.743], [3.547, 4.482, 21.798], [1.833, 0.775, 19.197], [-0.007, 4.666, 19.575], [5.317, 5.187, 18.521], [3.549, 8.295, 23.32], [-0.017, 8.623, 17.978], [8.426, 8.213, 13.518], [1.782, 10.531, 16.013], [1.328, 7.167, 18.387], [3.614, 4.856, 19.581], [5.298, 7.145, 22.9], [0.11, 9.553, 16.22], [2.017, 9.688, 17.911], [1.738, 1.699, 17.282], [7.044, 0.597, 23.26], [3.551, 5.85, 23.272], [3.167, 1.444, 12.478], [6.065, 8.704, 16.77], [10.09, 3.844, 14.409], [3.548, 9.73, 21.784], [6.963, 4.855, 19.659], [9.025, 7.486, 18.667], [7.049, 5.85, 23.278], [5.418, 0.264, 17.89], [8.799, 8.616, 21.51], [10.33, 1.866, 19.099], [8.637, 5.619, 18.874], [5.298, 3.366, 21.506], [0.056, 5.851, 23.281], [1.794, 1.892, 22.892], [9.805, 1.947, 16.086], [5.172, 1.549, 19.338], [4.15, 9.116, 17.901], [1.266, 1.624, 14.425], [0.049, 9.732, 21.786], [0.043, 0.597, 23.261], [8.801, 7.148, 22.906], [8.442, 5.3, 15.524], [7.047, 4.484, 21.803], [7.733, 9.656, 14.796], [3.545, 3.039, 23.321], [0.052, 8.294, 23.32], [8.495, 0.714, 19.32], [0.54, 8.927, 11.51], [6.969, 10.37, 16.331], [1.481, 5.733, 14.379], [5.311, 3.189, 17.897], [5.702, 6.949, 15.998], [3.34, 8.592, 15.097], [7.335, 7.018, 14.956], [9.025, 6.219, 13.409], [10.312, 8.738, 12.902], [10.084, 6.76, 16.12], [7.276, 2.056, 19.366], [3.742, 9.855, 16.077], [4.73, 7.128, 18.035], [0.8, 4.577, 13.59], [1.377, 6.245, 16.085], [7.794, 9.987, 12.079], [6.954, 4.129, 15.057], [1.15, 9.454, 13.328], [4.613, 7.647, 14.741], [4.802, 5.215, 16.392], [3.301, 2.07, 19.486]]}, "run_times": ["melt and quench of 2 cells with the learned potential PET-MAD, 64 runs (166 atoms): 3,505 to 8,430 s each on 4 vCPUs (AMD EPYC).", "r²SCAN relaxation, 128 runs (166 atoms): 115 to 928 s each on 16 vCPUs (AMD EPYC, Intel Xeon).", "HSE06 single point, 4 runs (166 atoms): 408 to 660 s each on 16 vCPUs (AMD EPYC, Intel Xeon)."]}